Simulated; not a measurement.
{"formula": "GdHg", "space_group": "Pm-3m", "property": "optical response and colour of a metal", "method": {"name": "r²SCAN", "program": "dft", "known_error": "In our tests on 21 metals, its reflectance near 633 nm missed the measured one by 4 percentage points in the median, but by 19 to 28 in copper, TiN and AuAl₂, and in an earlier test by 38 in VN."}, "notes": ["The spectrum is that of independent particles, without local fields or spin–orbit coupling. The free electrons' damping isn't calculated, but taken as 0.1 eV. The transitions between bands are smeared by 0.1 eV, and their lifetimes, which would smooth peaks and dips, are left out.", "A reflectance is a flat surface's at normal incidence, and the colour is that of its mirror reflection in daylight. They and ε are means over polarisations. The film is free-standing and has that mean ε, and the sunlight is AM1.5G. The sphere is far smaller than the wavelength, and a value for a range is a mean over photon energy.", "These are the figures of the magnetic order that is given, and can change much with that order. The plasma energy and colour can be far off if the moments are false. r²SCAN misplaces the f levels of Gd, so the transitions from or to them are unreliable.", "The lowest plasmon is taken as the first energy at which ε₁ rises through zero with an ε₂ under 2, or under 5 if that zero is sharp. The strongest peak of energy loss can lie far higher. Over 8 eV ε₁ often grazes zero, so the plasmon can be many eV wide, and another zero could have counted. Its energy hasn't been tested against measurement.", "The remaining notes are on the crystal's structure and ground state.", "r²SCAN can choose the wrong magnetic order in a metal."], "values": {"unscreened_plasma_energy_of_free_electrons_eV": 4.56, "lowest_plasmon_eV": 12.39, "interband_onset_eV": null, "reflectance_percent": {"450 nm": 46, "550 nm": 53, "633 nm": 57, "650 nm": 59}, "permittivity_at_633_nm": {"ε1": -5.5, "ε2": 15}, "interband_ε2": {"0.5 eV": 21, "0.75 eV": 34, "1 eV": 45, "1.25 eV": 25, "1.5 eV": 20, "2 eV": 14, "3 eV": 9.8, "5 eV": 5.6}, "plasmonic_quality_−ε1/ε2_at_633_nm": 0.37, "colour_CIELAB": {"L*": 78, "a*": 2, "b*": 7, "C*": 7}, "sunlight_absorbed_by_an_opaque_piece_percent": 41, "daylight_through_a_10_nm_film_percent": 33, "absorption_of_a_small_sphere_in_water_um2_per_um3": {"400 to 700 nm": 22, "700 to 1350 nm": 5.7}, "mean_interband_ε2_from_800_to_2500_nm": 31}, "structure": {"cell": {"a": 3.731}, "sites": [["Gd", "1a", 0, 0, 0], ["Hg", "1b", 0.5, 0.5, 0.5]], "relaxed_in": "r²SCAN", "starting_structure": "a measured one from the Crystallography Open Database"}, "ground_state": {"method": "r²SCAN", "program": "dft", "energy_above_hull_meV_per_atom": 0, "magnetic_order": "ferromagnetic"}, "notes_on_the_results": {"notes": ["The mean ε₁ first rises through zero at 0.77 eV, but with an ε₂ of 40 that is too damped to count as a plasmon. The lowest zero that is sharp, or has little loss, is the plasmon at 12.39 eV.", "Up to 8 eV, the mean ε₂ of the transitions between bands has local peaks of 44 at 1.0 eV and 6.7 at 5.4 eV. It is already over 1 at 0.3 eV, the lowest energy that is looked at, so no onset is given. A clear window, in which it stays under 1 just above the plasmon, is looked for only where the plasmon lies under 5 eV.", "Between 0.5 and 5 eV, a small sphere of it in water absorbs with its most prominent peak at 4.08 eV, where its cross-section for each volume is 75 μm² per μm³ and ε is −1.9 + 5.3i. The sphere's plasmon needs ε₁ near −3.5 and a small ε₂."]}, "run_times": {"this_property": ["r²SCAN single point with independent-particle optics (2 atoms, 6,912 k-points, 28 empty bands, spin-polarised): 2.6 min on 4 vCPUs (AMD EPYC)."]}}